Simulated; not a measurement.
{"formula": "Ba2YMoO6", "space_group": "C2/m", "property": "a calculation that gave no result", "of": {"calculation": "magnetocrystalline anisotropy", "settings": {"functional": "r2SCAN", "self-consistent": false}}, "method": {"name": "magnetocrystalline anisotropy, for the crystal as relaxed in r²SCAN+U (U = 2.7 eV on Mo)", "program": "dft"}, "notes": ["The remaining notes are on the crystal's structure and ground state.", "The gap in r²SCAN+U may be too narrow, but a U on Mo or W can also open a gap in a crystal that is really a metal.", "r²SCAN+U can choose the wrong magnetic order, or give one to a crystal that really has none.", "A U can give moments to a compound with one d electron that really has none, as it does the metal SrVO₃, and VO₂, whose ions really pair."], "structure": {"cell": {"a": 8.292, "b": 8.491, "c": 5.916, "beta": 134.4}, "sites": [["Ba", "4g", 0, 0.2511, 0], ["Y", "2c", 0, 0, 0.5], ["Mo", "2d", 0, 0.5, 0.5], ["O", "4h", 0, 0.2623, 0.5], ["O", "4i", 0.2496, 0, 0.4581], ["O", "4i", 0.2837, 0, 0.025]], "relaxed_in": "r²SCAN+U (U = 2.7 eV on Mo)", "starting_structure": "a calculated one from the Alexandria database"}, "ground_state": {"method": "r²SCAN+U", "program": "dft", "energy_above_hull_meV_per_atom": 0, "magnetic_order": "antiferromagnetic"}, "notes_on_the_results": {"notes": ["The anisotropy is not settled, since r²SCAN loses the gap that the crystal has in its ground state; and since the spins' response to spin–orbit coupling could not be solved in second variation. The finest k-mesh has 175 points, with a smearing of 0.1 eV."]}, "run_times": {"this_calculation": ["r²SCAN single point with force-theorem magnetic anisotropy, stopped by an error (20 atoms, 75 k-points, spin-polarised): 64 s on 16 vCPUs (AMD EPYC).", "r²SCAN single point, 2 runs (20 atoms, spin-polarised): 35 s (75 k-points) and 54 s (175 k-points) on 16 vCPUs (AMD EPYC).", "pymatgen, Ewald sums of magnetic dipoles: 1 s on 4 vCPUs (AMD EPYC).", "Together these used 41 vCPU-minutes."]}}